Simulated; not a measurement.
{"formula": "CuPdPtS4", "space_group": "Imma", "property": "electric field gradients and quadrupole couplings", "method": {"name": "r²SCAN", "program": "dft", "known_error": "In our tests on 74 crystals, none a known magnet or with a U, 83 quadrupole couplings lay typically 10% from the measured ones, but small ones can be far off, and in four salts with nearly degenerate d orbitals Fe's Mössbauer splittings were mostly 1.6 to 3 times too large."}, "notes": ["The gradients are for atoms at rest. Vzz is the tensor's principal value of largest size. A coupling is the size of eQVzz/h, for the isotope's tabulated quadrupole moment Q (Stone, IAEA, INDC(NDS)-0833, 2021). A site's number counts its element's sites in the structure's order.", "Spin–orbit coupling is left out, which can move the gradients at and beside Pt. In our tests it moved some heavy elements' by next to nothing, and Bi's in Bi₂Se₃ by over half.", "The gradients are those of the magnetic state, whose order, uneven filling of the orbitals or slight distortion can give a site a gradient or an asymmetry that the structure's symmetry forbids. Where it makes a site's atoms differ, the largest is given. An NQR line leaves out the hyperfine field of that order, which would split it."], "caution": "Some of these results are doubtful; see the notes after them.", "structure": {"cell": {"a": 6.851, "b": 7.045, "c": 10.285}, "sites": [["Cu", "4e", 0, 0.25, 0.6436], ["Pd", "4c", 0.25, 0.25, 0.25], ["Pt", "4a", 0, 0, 0], ["S", "8h", 0, 0.0163, 0.2315], ["S", "8i", 0.237, 0.25, -0.0008]], "relaxed_in": "r²SCAN", "starting_structure": "a calculated one from the Alexandria database"}, "values": {"sites": {"Cu": {"Vzz_1e21_V_per_m2": -0.57, "asymmetry": 0.17, "Vzz_axis": "along a", "isotope": "63Cu", "quadrupole_coupling_size_MHz": 3.02, "highest_NQR_line_MHz": 1.52}, "Pd": {"Vzz_1e21_V_per_m2": null}, "Pt": {"Vzz_1e21_V_per_m2": null}, "S1": {"Vzz_1e21_V_per_m2": 4.48, "asymmetry": 0.42, "isotope": "33S", "quadrupole_coupling_size_MHz": 7.52, "highest_NQR_line_MHz": 3.87}, "S2": {"Vzz_1e21_V_per_m2": -7.07, "asymmetry": 0.43, "isotope": "33S", "quadrupole_coupling_size_MHz": 11.9, "highest_NQR_line_MHz": 6.12}}}, "ground_state": {"method": "r²SCAN", "program": "dft", "energy_above_hull_meV_per_atom": 32, "magnetic_order": "antiferromagnetic"}, "notes_on_the_results": {"notes": ["In 10²¹ V/m², Vzz comes out as −4.13 (asymmetry 0.05) at Pd and −7.67 (asymmetry 0.70) at Pt. That isn't given as a value, since it's what is left of large parts that cancel, on which our codes have disagreed.", "By Löwdin's projections, Cu's d orbitals hold 9.70 electrons, and dxy + dx²−y² − (dxz + dyz)/2 − dz² is −0.02, with z along the axis of Vzz. These counts move charge from anions to cations, so they compare only between sites with like neighbours, and to about 0.03 electron. A positive imbalance makes Vzz more positive, but uneven p orbitals, which aren't counted, often outweigh it.", "At S1 and S2, a coarser mesh of k-points may change the gradient by up to a quarter, or by 0.04 × 10²¹ V/m² where it is small.", "The remaining notes are on the crystal's structure and ground state.", "Only some starts reach its moments, and DFT often gives such a metal moments that the real one lacks, so this one's may not be real.", "Against the structure on which the magnetic orders were first compared, the lowest one's relaxation strains the crystal by up to 1.4% and shifts atoms by up to 0.04 Å."]}, "run_times": {"this_property": ["r²SCAN single point with electric field gradients, 2 runs (28 atoms, spin-polarised): 45 s (96 k-points) and 84 s (216 k-points) on 16 vCPUs (AMD EPYC).", "r²SCAN single point (28 atoms, 200 k-points, spin-polarised): 2.0 min on 16 vCPUs (AMD EPYC).", "Together these used 67 vCPU-minutes."]}}